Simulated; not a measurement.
{"formula": "Eu2ScMoO6", "space_group": "P2_1/c", "property": "Mössbauer parameters", "of": {"nucleus": "151Eu"}, "method": {"name": "r²SCAN", "program": "dft", "known_error": "In our tests its isomer shifts missed 26 measured ones by 1.3 mm/s on average, of a range of 14."}, "notes": ["The parameters are for atoms at rest. Velocities are for the γ ray of 21.54 keV. They are calculated without the U, on the structure and in the magnetic order that r²SCAN+U gave. The coupling is eQVzz, for the ground level's tabulated quadrupole moment Q of +903 mb (Stone, IAEA, INDC(NDS)-0833, 2021).", "The isomer shift is against EuF₃, from the density at the nucleus by a straight line that is fitted to the measured shifts of 26 sites. It spreads the shifts of Eu(II) about half as widely again as they are measured. For Eu(III) it has held only in oxides and a fluoride. Beside Cl and Br, r²SCAN left that ion partly divalent, and its shift 4 mm/s too low. We haven't compared this nucleus's calculated couplings with measured ones.", "Spin–orbit coupling is left out, which can move the gradients at and beside Eu. In our tests it moved some heavy elements' by next to nothing, and Bi's in Bi₂Se₃ by over half.", "The gradients are those of the magnetic state, whose order, uneven filling of the orbitals or slight distortion can give a site a gradient or an asymmetry that the structure's symmetry forbids.", "In a metal, Eu that is really trivalent or of intermediate valence can come out too nearly divalent, with a shift that is several mm/s too low.", "The remaining notes are on the crystal's structure and ground state.", "r²SCAN can make the volume of a compound of divalent Eu 5% too small. It also binds trivalent Eu too weakly, by about 0.6 eV for each Eu atom beyond its usual error, in our test against measurement.", "r²SCAN+U can choose the wrong magnetic order, or give one to a crystal that really has none."], "caution": "The crystal's structure or ground state is in some doubt; see the notes after the results.", "structure": {"cell": {"a": 5.594, "b": 5.757, "c": 9.674, "beta": 125.02}, "sites": [["Eu", "4e", 0.2614, 0.0471, 0.7513], ["Sc", "2a", 0, 0, 0], ["Mo", "2d", 0.5, 0, 0.5], ["O", "4e", 0.1636, 0.03, 0.2556], ["O", "4e", 0.2549, 0.6976, 0.0461], ["O", "4e", 0.3468, 0.2016, 0.049]], "relaxed_in": "r²SCAN+U (U = 2.7 eV on Mo)", "starting_structure": "a guess, made by putting other elements into another crystal's structure, and relaxing or resizing it with learned potentials"}, "values": {"sites": {"Eu": {"isomer_shift_mm_per_s": -7.4, "quadrupole_coupling_mm_per_s": null}}}, "ground_state": {"method": "r²SCAN+U", "program": "dft", "energy_above_hull_meV_per_atom": 0, "magnetic_order": "ferromagnetic", "kind_of_order_is_decided_in_this_method": false}, "notes_on_the_results": {"notes": ["At Eu the calculation gives a quadrupole coupling eQVzz of −15.15 mm/s, from Vzz = −12.1 at 56° to its shortest bond (to O) and η = 0.33, with Vzz in 10²¹ V/m².", "No quadrupole coupling is given as a value, since the f shell isn't half full, and this calculation can't be relied on for which of its orbitals are filled.", "No hyperfine field is given, since in our tests at Eu and Gd its contact part was 3 to 8 times the whole measured field.", "The remaining notes are on the crystal's structure and ground state.", "One compound that might be among its lowest competing phases, Eu₄Mo₄O₁₁ (from the Materials Project, space group Pbam, with 76 atoms in its primitive cell), went uncalculated, so the energy above the hull may be too low.", "Its Eu has a moment of about 6 μB, which marks it as trivalent, or nearly so. The real trivalent ion has no moment in its ground state, since its orbital moment, which is left out here, cancels its spin. r²SCAN+U also puts its one empty majority-spin 4f level at or just above the Fermi level, which closes any real gap or makes it far too narrow.", "The magnetic order is undecided, since the lowest states are too close to rank with confidence.", "The electrons with a U may settle in several states, and this is the lowest that a search found in this cell.", "r²SCAN puts europium's filled 4f states too high, which often closes a gap, and then makes its magnetic order unreliable. In that functional the crystal's electrons nearly fill whole bands, so the real one may well be a semiconductor."]}, "run_times": {"this_property": ["r²SCAN single point (20 atoms, 36 k-points, spin-polarised): 2.8 min on 4 vCPUs (Intel Xeon).", "r²SCAN single point (20 atoms, 350 k-points, spin-polarised): 3.4 min on 16 vCPUs (Intel Xeon).", "r²SCAN single point with electric field gradients, 2 runs (20 atoms, spin-polarised): 3.3 min (350 k-points) and 9.0 min (720 k-points) on 16 vCPUs (Intel Xeon).", "Together these used 4.4 vCPU-hours."]}}